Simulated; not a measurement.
{"formula": "Rb2AgF3", "space_group": "C2/c", "property": "refractive index and optical absorption", "method": {"name": "r²SCAN by independent particles, moved to HSE06's gap, without excitons, local fields, phonons or spin–orbit coupling", "program": "dft", "known_error": "In our tests on 54 crystals with direct gaps over 1.2 eV, it missed the refractive index measured below the gap by 3% on average, while Abbe numbers were about a quarter too high, and absorption near the edge was often only half the measured."}, "notes": ["The onsets rest on HSE06's gap, which is too narrow in such halides, and leave out excitons, which lower a real edge and so take back part of that error. In our tests on five, that gap lay from 1.5 eV under the measured edge of absorption to 0.3 above it.", "The remaining notes are on the crystal's structure and ground state.", "r²SCAN puts Cu's and Ag's filled d levels too high, so such a compound's gap is typically 1 to 2 eV too narrow, and can close."], "caution": "The crystal's structure or ground state is in some doubt; see the notes after the results.", "values": {"refractive_index_at_long_wavelengths": 1.52, "electronic_permittivity": 2.3, "refractive_index_at_589_nm": 1.53, "refractive_index_at_589_nm_by_polarisation": {"along b": 1.52, "nearly perpendicular to the bc plane": 1.52, "at 9° from c": 1.55}, "birefringence_at_long_wavelengths": 0.025, "birefringence_at_589_nm": 0.03, "abbe_number": 48, "onset_of_direct_absorption_at_1_per_μm_eV": 4.89, "onset_above_band_gap_eV": 0.75, "onset_of_direct_absorption_at_10_per_μm_eV": 6.29, "direct_absorption_at_589_nm_per_μm": 0, "efficiency_of_an_ideal_solar_cell_0.5_μm_thick_by_direct_absorption_percent": 0.0}, "structure": {"cell": {"a": 12.243, "b": 6.816, "c": 6.674, "beta": 111.15}, "sites": [["Rb", "8f", 0.1565, 0.1528, 0.1778], ["Ag", "4e", 0, 0.5478, 0.25], ["F", "4e", 0, 0.8973, 0.25], ["F", "8f", 0.1751, 0.4912, 0.4569]], "relaxed_in": "r²SCAN", "starting_structure": "a calculated one from the Alexandria database"}, "ground_state": {"method": "r²SCAN", "program": "dft", "energy_above_hull_meV_per_atom": 51, "magnetic_order": "none"}, "notes_on_the_results": {"notes": ["Every transition is moved up by 1.25 eV, which makes the least direct gap 4.15 eV, as in HSE06. That is also its band gap, to within 0.02 eV.", "The transition across r²SCAN's least direct gap, at Γ, is forbidden or nearly so: its Kane energy 2|p|²/m is under 0.01 eV. The first transition at that point whose mean Kane energy is 1 eV or more lies 2.36 eV higher.", "Direct absorption that is under 1 per μm, but can still matter in a thick piece, begins at the least direct gap of 4.15 eV.", "Some polarisation reaches 1 per μm at 4.71 eV, and at 5.05 eV all of them do, a spread of 0.34 eV. The first polarisation lies along b and the last at 55° from a, 90° apart.", "Up to 11 eV, the mean ε₂, smoothed by 0.1 eV, has peaks of 1.4 at 8.0 eV, 1.1 at 9.2 eV and 1.2 at 10.0 eV.", "The remaining notes are on the crystal's structure and ground state.", "Another structure of this formula, one built by analogy in space group Cc, lies 14 meV per atom below the crystal."]}, "run_times": {"this_property": ["HSE06 single point with band energies (12 atoms, 48 k-points, bands at 4 k-points): 25 s on 16 vCPUs (Intel Xeon).", "r²SCAN single point with independent-particle optics (12 atoms, 72 k-points, 36-point k-mesh for the optics, 108 bands, k·p interpolation between the k-points): 45 s on 4 vCPUs (Intel Xeon).", "r²SCAN single point with independent-particle optics (12 atoms, 72 k-points, 1 k-point for the optics, 23 empty bands): 19 s on 4 vCPUs (Intel Xeon).", "Together these used 11 vCPU-minutes."]}}